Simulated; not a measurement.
{"formula": "Mn2Ni2GeSi", "space_group": "Pmc2_1", "property": "electric field gradients and quadrupole couplings", "method": {"name": "r²SCAN", "program": "our DFT code", "known_error": "In our tests on 74 crystals, none a known magnet or with a U, 83 quadrupole couplings lay typically 10% from the measured ones, but small ones can be far off, and in four salts with nearly degenerate d orbitals Fe's Mössbauer splittings were mostly 1.6 to 3 times too large."}, "notes": ["The gradients are for atoms at rest. Vzz is the tensor's principal value of largest size. A coupling is the size of eQVzz/h, for the isotope's tabulated quadrupole moment Q (Stone, IAEA, INDC(NDS)-0833, 2021). A site's number counts its element's sites in the structure's order.", "The gradients are those of the magnetic state, whose order, uneven filling of the orbitals or slight distortion can give a site a gradient or an asymmetry that the structure's symmetry forbids. Where it makes a site's atoms differ, the largest is given. An NQR line leaves out the hyperfine field of that order, which would split it.", "The remaining notes are on the crystal's structure and ground state.", "r²SCAN can give a metal moments that are too large, or that the real one lacks, and can choose the wrong order.", "r²SCAN's large moments on Mn made several metals' volumes over 5% too large in our tests."], "caution": "Some of these results are doubtful; see the notes after them.", "structure": {"cell": {"a": 3.588, "b": 6.96, "c": 6.031}, "sites": [["Mn", "2a", 0, 0.074, 0], ["Mn", "2b", 0.5, 0.4194, 0.0607], ["Ni", "2a", 0, 0.3022, 0.3809], ["Ni", "2b", 0.5, 0.182, 0.6631], ["Ge", "2a", 0, 0.378, 0.7661], ["Si", "2b", 0.5, 0.1207, 0.2892]], "relaxed_in": "r²SCAN", "starting_structure": "a calculated one from the Materials Project"}, "values": {"sites": {"Mn1": {"Vzz_1e21_V_per_m2": -2.22, "asymmetry": 0.3, "Vzz_axis": "towards a neighbouring Ni", "isotope": "55Mn", "quadrupole_coupling_size_MHz": 17.7, "highest_NQR_line_MHz": 5.23}, "Mn2": {"Vzz_1e21_V_per_m2": -1.81, "asymmetry": 0.09, "Vzz_axis": "at 41° to its shortest bond (to Si)", "isotope": "55Mn", "quadrupole_coupling_size_MHz": 14.5, "highest_NQR_line_MHz": 4.33}, "Ni1": {"Vzz_1e21_V_per_m2": -0.96, "asymmetry": 0.81, "isotope": "61Ni", "quadrupole_coupling_size_MHz": 3.76, "highest_NQR_line_MHz": 2.08}, "Ni2": {"Vzz_1e21_V_per_m2": 1.06, "asymmetry": 0.09, "isotope": "61Ni", "quadrupole_coupling_size_MHz": 4.17, "highest_NQR_line_MHz": 2.09}, "Ge": {"Vzz_1e21_V_per_m2": 1.53, "asymmetry": 0.8, "isotope": "73Ge", "quadrupole_coupling_size_MHz": 7.26, "highest_NQR_line_MHz": 1.14}, "Si": {"Vzz_1e21_V_per_m2": 0.95, "asymmetry": 0.34}}}, "ground_state": {"method": "r²SCAN", "program": "our DFT code", "energy_above_hull_meV_per_atom": 10, "magnetic_order": "ferromagnetic"}, "notes_on_the_results": {"notes": ["By Löwdin's projections, Mn1's d orbitals hold 5.73 electrons, and dxy + dx²−y² − (dxz + dyz)/2 − dz² is −0.07, with z along the axis of Vzz; Mn2's d orbitals hold 5.72 electrons, and dxy + dx²−y² − (dxz + dyz)/2 − dz² is −0.07, with z along the axis of Vzz. These counts move charge from anions to cations, so they compare only between sites with like neighbours, and to about 0.03 electron. A positive imbalance makes Vzz more positive, but uneven p orbitals, which aren't counted, often outweigh it.", "The gradient at Ni1 and Ni2 is less sure than the known error says. In our repeats of gradients over 0.3 × 10²¹ V/m² that passed our other checks, our DFT code's and VASP's sizes differed by over a quarter at 17 of 48 sites of Ni and 12 of 44 of Ir, against 4% of all others.", "At Ni1, Ni2, Ge and Si, a coarser mesh of k-points may change the gradient by up to a quarter, or by 0.04 × 10²¹ V/m² where it is small.", "Where the asymmetry is near 1, Vzz's sign and axis say little."]}, "run_times": {"this_property": ["Our DFT code, r²SCAN single point with electric field gradients, 2 runs (12 atoms, spin-polarised): 88 s (588 k-points) and 2.1 min (1,232 k-points) on 16 vCPUs (AMD EPYC).", "Our DFT code, r²SCAN single point (12 atoms, 588 k-points, spin-polarised): 97 s on 16 vCPUs (AMD EPYC).", "Together these used 82 vCPU-minutes."]}}